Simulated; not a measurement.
{"formula": "Sr2CaMoO6", "space_group": "Pmmn", "property": "Pockels effect", "method": {"name": "the symmetry of the structure as r²SCAN relaxed it, within 0.03 Å", "program": "dft", "known_error": "It is exact for that structure, but the relaxation can lose a weak distortion, and can't find one that the starting structure's symmetry forbids."}, "notes": ["The remaining notes are on the crystal's structure and ground state.", "A real form can lie above another if it is made at high pressure or temperature. DFT can also misrank two forms, as r²SCAN puts rutile above anatase, and hcp Co above bcc.", "The gap in r²SCAN is typically 20 to 30% too narrow, by our tests."], "values": {"largest_r_pm_per_V": 0.0, "largest_n3r_pm_per_V": 0.0, "largest_n3r_over_the_permittivity_along_the_field_pm_per_V": 0.0}, "structure": {"origin_choice": 2, "cell": {"a": 5.759, "b": 8.22, "c": 6.008}, "sites": [["Sr", "4e", 0.25, 0.0132, 0.2032], ["Ca", "2a", 0.25, 0.25, 0.7278], ["Mo", "2b", 0.25, 0.75, 0.7586], ["O", "4e", 0.25, 0.5188, 0.7787], ["O", "4f", 0.5058, 0.25, 0.4444], ["O", "4f", 0.5202, 0.25, 0.9977]], "relaxed_in": "r²SCAN", "starting_structure": "a calculated one from the Materials Project"}, "ground_state": {"method": "r²SCAN", "program": "dft", "energy_above_hull_meV_per_atom": 63, "magnetic_order": "none"}, "notes_on_the_results": {"notes": ["It is zero, since the crystal has an inversion centre.", "The remaining notes are on the crystal's structure and ground state.", "The crystal's relaxation began in space group Pmm2 with 20 atoms in the primitive cell, and ended within 0.03 Å of the higher symmetry of space group Pmmn.", "The crystal lies 63 meV per atom above another structure of this formula, a measured one (COD 1536764) in space group P2_1/c."]}}